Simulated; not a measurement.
{"subject": "A step of wet etching: the Al–N bond of AlCl₂(H₂O)–NHAl(OH)₂(H₂O), attacked in water by HF with H₃O⁺, with 3 further water molecules", "context": "The cluster is a free molecule that stands for one site of AlN, with no lattice to hold it. A metal starts with at most four neighbours here, fewer than it has in many solids, and so may react far more easily than its film. Its levels include its uptake of water, which is taken to be fast, so they aren't like for like with a nonmetal's. It can take up only the case's own few waters, which it shares with any second metal, so it may still have too few. The etchant is met in acidified HF. Clusters and etchants are crossed systematically, so this needn't be a workable etch, and one step's rate isn't a film's etch rate.", "cluster_smiles": "[OH][Al]([OH])(<-[OH2])[NH:2][Al:1](<-[OH2])([Cl])[Cl]", "etchant_smiles": "[FH:3].[OH3+]", "numbered_atoms": "1 is the centre, 2 leaves it, and 3 or an atom like it attacks. Protons on N, O, S and halogens are free to move, so the names are of the starting forms.", "total_charge": 1, "method": {"search": "A learned potential (OrbMol-v2), with a correction for the solvent that we fitted to DFT, searched at random for the complexes, intermediates and saddles, with protons passing directly or by way of the other molecules. It kept only paths on which the named etchant breaks the named bond, though a water may bind the centre too, and which leave the cluster's other bonds whole. So an attack by another of the molecules, on another bond or on a capping group may be faster. It also left out structures with a further bridge to a metal, which can be much lower. Most of that search ran on a quicker network that we taught to copy the potential, which then refined the lowest. A second search tried more of the waters on each metal, and other ways of sharing them and their protons, at the minima and saddles of the likelier paths, and a third did so again at those that then seemed to decide the barrier. DFT converged those that seemed clearly lower, and ωB97M-V chose among them. B3LYP-D4 binds each of a metal's ligands about 10 kJ/mol more weakly than ωB97M-V. That, and its liking for H₃O⁺, were then allowed for in choosing those forms, the paths and the side wells. All structures are closed shells, so no path by way of radicals, or of the solid's own electrons and holes, was searched.", "structures_and_vibrations": "B3LYP-D4 in PySCF, in a C-PCM continuum of water with SMD's radii (but at least 2 Å for metals), then converged the lowest candidates, followed each saddle downhill to both its ends by relaxations in short steps, and gave the vibrations, by differences of its forces. Its basis is def2-SVP on H to F, and def2-TZVP on heavier atoms without the main groups' f functions, with diffuse functions on N, chalcogens and halogens. Every structure, vibration and energy here is from DFT or beyond. ", "energies": "Final energies are single points by PySCF, in the def2-TZVPD basis with density fitting, in SMD's continuum of water at 25 °C, with SMD18's radii for Br and I and at least 2 Å for each metal. Elements past Kr have def2's scalar-relativistic core potentials, and there is no other relativity, no spin–orbit coupling and no counterpoise correction. The second continuum is C-PCM, with 1.2 times the van der Waals radii (1.32 Å for H, and at least 2.4 Å for metals) and no surface tensions. The values in a vacuum are on the same structures. There most ions with two or more negative charges don't bind their last electrons, which only the basis holds in. CCSD(T) is a composite estimate of its basis limit in a vacuum, with ωB97M-V's solvation energy added: Hartree–Fock in quadruple zeta, MP2's correlation extrapolated from triple and quadruple zeta (both by PySCF), and Psi4's DLPNO-CCSD(T) less its local MP2 in triple zeta, with its normal cut-offs, but for a tight one on pairs and looser ones on triples. The bases are jun-cc-pV(n+d)Z for H, B to F and Al to Cl, cc-pwCVnZ for the d block, and aug-cc-pwCVnZ less its highest diffuse shell for the heavier p block, with core potentials from Cu on. The d block's outer cores and the heavier p block's d shells are correlated, and other cores are frozen. On 14 small reactions of ours, the local approximation was 0.014 eV (0.6% of their mean size) from canonical CCSD(T) on average, and at most 0.04 eV (3%), and bound every complex a little too weakly.", "charges_and_bond_orders": "Charges, Wiberg's bond orders (both in intrinsic atomic orbitals) and frontier levels are ωB97M-V's in SMD. Atoms are numbered by their lines in that point's own structure, and angles are in degrees.", "free_energies": "A free energy adds to each method's energy the zero-point and thermal terms of a rigid rotor and harmonic oscillator, with Grimme's free-rotor entropy for soft modes, at 1 mol/L. Each state is the lowest arrangement that was found for it, with no symmetry number or entropy of conformers, so values are for one bond. Changes of conformer and of hydrogen bonds, the moves of protons away from an intermediate's centre or within the reactants' and products' complexes, and a metal's uptake of water are all taken to be fast.", "barriers_and_rates": "The barrier is the largest rise in free energy along the path, from the separate reactants, their complex, or any intermediate that is reached before that rise's top. B3LYP-D4, with estimated thermal terms, judges which minima off the path are so reached. But where such a minimum seemed deep enough to raise the barrier, and its way in lay within about 30 kJ/mol of that top, ωB97M-V at 25 °C settles it for all methods. Every method's barrier is along the path that is lowest by ωB97M-V, which needn't be its own lowest. Rates are Eyring's, with no tunnelling or recrossing. The continuum is that of pure water at 25 °C at every temperature, which is a rough stand-in for a hot or concentrated bath, and its own entropy is counted in the energy. Bringing molecules together costs a gas's entropy here, so a barrier from the separate reactants probably grows too fast with temperature, by roughly 15 kJ/mol in 100 K, and these rates give no reliable activation energy."}, "known_errors": "These calculations missed their check against measurements, in every method. On 31 measured rates of molecules in water, ωB97M-V's barriers are 13 kJ/mol (17%) off on average, which is over a hundredfold in rate. It orders 49 of 53 clearly different pairs of molecules' rates rightly, but its differences are about as far off as the measured ones are large. Against 19 etch rates of Si, Ge and their compounds, each taken as one site's barrier, it's 27 kJ/mol (30%) off, and orders only 16 of 21 clear pairs rightly, so it doesn't predict selectivities. Its 22 activation energies are 30 kJ/mol (51%) too low on average. No molecule tested an oxidation, fluoride's attack on Si, or any bond of Si or Ge but Si–O, and nothing tested HfO₂, ZrO₂, a low-k film or any III–V compound but AlN. For metals, ωB97M-V's barriers are 15 kJ/mol (29%) too low on average for eight exchanges on dissolved Al and Ga. Against nine etch rates of metals' oxides they are 44 (54%) too low, and order only 8 of 14 clear pairs rightly. In our own tests, three new searches in place of the one, with an earlier and less thorough way of following them up, moved 102 barriers by 4 kJ/mol (6%) on average, 13 of them by over 10, and by at most 26. Converging and vibrating the structures again in a triple-zeta basis on every atom moved 21 smaller cases' barriers by 1.2 kJ/mol (1.4%) on average, and by at most 4. The forces leave out the grid's response. Adding it, on a finer grid, moved 34 structures' free energies by 0.3 kJ/mol on average (0.4% of a typical barrier), and by at most 3.", "separate_reactants": {"about": "The zero of every level is the cluster alone at 1 mol/L, and the etchant together with its waters at 1 mol/L, each in the continuum. That leaves out the coming together of HF and H₃O⁺ from a dilute bath, whose free energy is +21 kJ/mol by ωB97M-V at 1 mol/L, from three waters round each. The cluster's form has NH₂(Al)(Al) and OH(Al) in place of the named form's NH(Al)(Al) and OH₂(Al), since none was found that is clearly lower by ωB97M-V. Its metal has taken up no more water there, so the other levels include any that it then binds.", "cluster": {"centre": "Al6", "centre's_charge": 1.25, "centre's_neighbours": [{"atoms": "Al6–N5", "group": "NH₂(Al), which leaves", "length_ang": 1.907, "bond_order": 0.47, "charge": -1.07, "hydrogen_bonds_accepted": 0}, {"atoms": "Al6–O7", "group": "OH", "length_ang": 1.756, "bond_order": 0.56, "charge": -0.91, "hydrogen_bonds_accepted": 1, "angle_from_the_leaving_atom": 103}, {"atoms": "Al6–Cl8", "group": "Cl", "length_ang": 2.163, "bond_order": 0.81, "charge": -0.47, "hydrogen_bonds_accepted": 0, "angle_from_the_leaving_atom": 110}, {"atoms": "Al6–Cl9", "group": "Cl", "length_ang": 2.163, "bond_order": 0.79, "charge": -0.47, "hydrogen_bonds_accepted": 0, "angle_from_the_leaving_atom": 108}], "highest_filled_eV": -10.678, "lowest_empty_eV": 0.394}, "etchant_with_its_waters": {"molecules": "HF + H₃O⁺ + 3 H₂O", "highest_filled_eV": -12.274, "imaginary_modes_counted_as_real_per_cm": ["30i"]}}, "mechanism": "binding first: the metal takes a new group, beside its waters or in place of one, and the bond breaks afterwards", "lowest_path_found": [{"point": "the reactants' complex", "molecules": "Al₂H₁₃NO₆Cl₂²⁺ + F⁻ + 2 H₂O", "free_energy_at_25_C_kJ_per_mol": {"ωB97M-V": -63.2, "PBE0-D3(BJ)": -53.9, "r²SCAN-D4": -63.6, "LC-ωPBE-D3(BJ)": -60.7, "ωB97M-V in C-PCM": -62.0}, "energy_without_thermal_terms_by_ωB97M-V_kJ_per_mol": -158.6, "centre": "Al6", "centre's_charge": 1.23, "centre's_neighbours": [{"atoms": "Al6–N5", "group": "NH₂(Al), which leaves", "length_ang": 1.884, "bond_order": 0.5, "charge": -1.04, "hydrogen_bonds_accepted": 0}, {"atoms": "Al6–O7", "group": "OH", "length_ang": 1.76, "bond_order": 0.54, "charge": -0.9, "hydrogen_bonds_accepted": 2, "angle_from_the_leaving_atom": 103}, {"atoms": "Al6–Cl8", "group": "Cl", "length_ang": 2.158, "bond_order": 0.82, "charge": -0.46, "hydrogen_bonds_accepted": 0, "angle_from_the_leaving_atom": 112}, {"atoms": "Al6–Cl9", "group": "Cl", "length_ang": 2.182, "bond_order": 0.76, "charge": -0.46, "hydrogen_bonds_accepted": 1, "angle_from_the_leaving_atom": 106}]}, {"point": "saddle 1", "what": "Between the two ends of its descents, Al6–F10 forms.", "unstable_mode_per_cm": "139i", "that_mode_mostly_changes": ["Al6–F10"], "free_energy_at_25_C_kJ_per_mol": {"ωB97M-V": -47.2, "PBE0-D3(BJ)": -28.2, "r²SCAN-D4": -40.1, "LC-ωPBE-D3(BJ)": -38.7, "ωB97M-V in C-PCM": -57.0}, "energy_without_thermal_terms_by_ωB97M-V_kJ_per_mol": -130.4, "centre": "Al6", "centre's_charge": 1.21, "centre's_neighbours": [{"atoms": "Al6–N5", "group": "NH₂(Al), which leaves", "length_ang": 1.894, "bond_order": 0.49, "charge": -1.04, "hydrogen_bonds_accepted": 0}, {"atoms": "Al6–O7", "group": "OH", "length_ang": 1.766, "bond_order": 0.56, "charge": -0.94, "hydrogen_bonds_accepted": 1, "angle_from_the_leaving_atom": 114}, {"atoms": "Al6–Cl8", "group": "Cl", "length_ang": 2.17, "bond_order": 0.8, "charge": -0.47, "hydrogen_bonds_accepted": 0, "angle_from_the_leaving_atom": 115}, {"atoms": "Al6–Cl9", "group": "Cl", "length_ang": 2.238, "bond_order": 0.68, "charge": -0.5, "hydrogen_bonds_accepted": 1, "angle_from_the_leaving_atom": 101}, {"atoms": "Al6–F10", "group": "F", "length_ang": 2.595, "bond_order": 0.12, "charge": -0.65, "hydrogen_bonds_accepted": 1, "angle_from_the_leaving_atom": 77}]}, {"point": "intermediate 1", "what": "an intermediate with the bond whole, and a new group other than water on the metal", "molecules": "Al₂H₁₅NO₇Cl₂F⁺ + H₂O", "free_energy_at_25_C_kJ_per_mol": {"ωB97M-V": -94.4, "PBE0-D3(BJ)": -65.2, "r²SCAN-D4": -81.8, "LC-ωPBE-D3(BJ)": -80.8, "ωB97M-V in C-PCM": -107.5}, "energy_without_thermal_terms_by_ωB97M-V_kJ_per_mol": -184.0, "centre": "Al6", "centre's_charge": 1.23, "centre's_neighbours": [{"atoms": "Al6–N5", "group": "NH₂(Al), which leaves", "length_ang": 1.966, "bond_order": 0.45, "charge": -1.02, "hydrogen_bonds_accepted": 0}, {"atoms": "Al6–O7", "group": "OH₂", "length_ang": 1.969, "bond_order": 0.34, "charge": -0.74, "hydrogen_bonds_accepted": 0, "angle_from_the_leaving_atom": 90}, {"atoms": "Al6–Cl8", "group": "Cl", "length_ang": 2.34, "bond_order": 0.59, "charge": -0.59, "hydrogen_bonds_accepted": 0, "angle_from_the_leaving_atom": 94}, {"atoms": "Al6–Cl9", "group": "Cl", "length_ang": 2.375, "bond_order": 0.56, "charge": -0.55, "hydrogen_bonds_accepted": 1, "angle_from_the_leaving_atom": 93}, {"atoms": "Al6–F10", "group": "F", "length_ang": 1.798, "bond_order": 0.4, "charge": -0.63, "hydrogen_bonds_accepted": 1, "angle_from_the_leaving_atom": 97}, {"atoms": "Al6–O14", "group": "OH₂", "length_ang": 2.006, "bond_order": 0.32, "charge": -0.69, "hydrogen_bonds_accepted": 0, "angle_from_the_leaving_atom": 177}]}, {"point": "saddle 2", "what": "Between the two ends of its descents, Al6–N5 breaks.", "unstable_mode_per_cm": "72i", "that_mode_mostly_changes": ["N5–Al6"], "free_energy_at_25_C_kJ_per_mol": {"ωB97M-V": -35.1, "PBE0-D3(BJ)": -11.9, "r²SCAN-D4": -25.3, "LC-ωPBE-D3(BJ)": -19.5, "ωB97M-V in C-PCM": -50.4}, "energy_without_thermal_terms_by_ωB97M-V_kJ_per_mol": -114.3, "centre": "Al6", "centre's_charge": 1.26, "centre's_neighbours": [{"atoms": "Al6–N5", "group": "NH₂(Al), which leaves", "length_ang": 3.223, "bond_order": 0.08, "charge": -1.09, "hydrogen_bonds_accepted": 0}, {"atoms": "Al6–O7", "group": "OH", "length_ang": 1.765, "bond_order": 0.54, "charge": -0.89, "hydrogen_bonds_accepted": 2, "angle_from_the_leaving_atom": 74}, {"atoms": "Al6–Cl8", "group": "Cl", "length_ang": 2.164, "bond_order": 0.78, "charge": -0.48, "hydrogen_bonds_accepted": 0, "angle_from_the_leaving_atom": 77}, {"atoms": "Al6–Cl9", "group": "Cl", "length_ang": 2.192, "bond_order": 0.76, "charge": -0.5, "hydrogen_bonds_accepted": 0, "angle_from_the_leaving_atom": 176}, {"atoms": "Al6–F10", "group": "F", "length_ang": 1.712, "bond_order": 0.51, "charge": -0.63, "hydrogen_bonds_accepted": 1, "angle_from_the_leaving_atom": 73}]}, {"point": "the products' complex", "molecules": "AlH₁₂NO₅²⁺ + AlHOCl₂F⁻ + 2 H₂O", "free_energy_at_25_C_kJ_per_mol": {"ωB97M-V": -141.5, "PBE0-D3(BJ)": -123.4, "r²SCAN-D4": -138.1, "LC-ωPBE-D3(BJ)": -128.7, "ωB97M-V in C-PCM": -153.0}, "energy_without_thermal_terms_by_ωB97M-V_kJ_per_mol": -232.1, "centre": "Al6", "centre's_charge": 1.28, "centre's_neighbours": [{"atoms": "Al6–N5", "group": "NH₃(Al), which leaves", "length_ang": 5.852, "bond_order": 0, "charge": -0.8, "hydrogen_bonds_accepted": 0}, {"atoms": "Al6–O7", "group": "OH", "length_ang": 1.757, "bond_order": 0.55, "charge": -0.9, "hydrogen_bonds_accepted": 2}, {"atoms": "Al6–Cl8", "group": "Cl", "length_ang": 2.155, "bond_order": 0.81, "charge": -0.47, "hydrogen_bonds_accepted": 0}, {"atoms": "Al6–Cl9", "group": "Cl", "length_ang": 2.174, "bond_order": 0.76, "charge": -0.47, "hydrogen_bonds_accepted": 1}, {"atoms": "Al6–F10", "group": "F", "length_ang": 1.713, "bond_order": 0.5, "charge": -0.63, "hydrogen_bonds_accepted": 1}]}], "barrier": {"at_25_C_kJ_per_mol": {"ωB97M-V": 59.3, "PBE0-D3(BJ)": 53.3, "r²SCAN-D4": 56.5, "LC-ωPBE-D3(BJ)": 61.3, "ωB97M-V in C-PCM": 57.1}, "range_over_the_methods_kJ_per_mol": 8.0, "that_range_as_percent_of_ωB97M-V's_barrier": 13, "by_ωB97M-V_it_runs": "from intermediate 1 to saddle 2", "its_parts_by_ωB97M-V_kJ_per_mol": {"energy_in_a_vacuum": 83.0, "the_continuum": -13.3, "zero_point_energy": -8.4, "thermal_enthalpy": 1.1, "minus_T_times_entropy": -3.0}, "the_same_rise_by_the_structures'_B3LYP-D4_kJ_per_mol": 42.8}, "rates": [{"celsius": 25, "barrier_by_ωB97M-V_kJ_per_mol": 59.3, "log10_of_the_rate_per_second_with_1_mol_per_L_of_etchant_with_its_parts_together": {"ωB97M-V": 2.4, "PBE0-D3(BJ)": 3.5, "r²SCAN-D4": 2.9, "LC-ωPBE-D3(BJ)": 2.0, "ωB97M-V in C-PCM": 2.8}}, {"celsius": 80, "barrier_by_ωB97M-V_kJ_per_mol": 59.1, "log10_of_the_rate_per_second_with_1_mol_per_L_of_etchant_with_its_parts_together": {"ωB97M-V": 4.1, "PBE0-D3(BJ)": 5.0, "r²SCAN-D4": 4.5, "LC-ωPBE-D3(BJ)": 3.8, "ωB97M-V in C-PCM": 4.4}}], "net_reaction": {"about": "That bond's reaction with the neutral reagent, between separate molecules in the continuum with no explicit water, each at 1 mol/L but for water, which is pure. The form of [OH][Al]([OH])(<-[OH2])[NH][Al](<-[OH2])([Cl])[Cl] that is used has NH₂(Al)(Al) and OH(Al) in place of the named form's NH(Al)(Al) and OH₂(Al), since none was found that is clearly lower by ωB97M-V. The form of [NH2][Al]([OH])([OH])<-[OH2] that is used has NH₃(Al) and OH(Al) in place of the named form's NH₂(Al) and OH₂(Al), since none was found that is clearly lower by ωB97M-V. Against eight measured equilibria, ωB97M-V's net reactions are 28 kJ/mol (109%) too favourable for the four in which HF replaces a borate's OH, and 6 (47%) off on average for the rest. Against the NBS tables (Wagman et al., J. Phys. Chem. Ref. Data 11, Suppl. 2, 1982), ωB97M-V in SMD hydrates a lone HF 14 kJ/mol (43%) too weakly, and a water 4 kJ/mol (16%) too strongly, which by itself makes the side with HF too high.", "smiles": "F + [OH][Al]([OH])(<-[OH2])[NH][Al](<-[OH2])([Cl])[Cl] >> [NH2][Al]([OH])([OH])<-[OH2] + [OH2]->[Al]([F])([Cl])[Cl]", "free_energy_at_25_C_kJ_per_mol": {"ωB97M-V": -78.8, "PBE0-D3(BJ)": -70.2, "r²SCAN-D4": -78.7, "LC-ωPBE-D3(BJ)": -73.9, "CCSD(T)": -82.7, "ωB97M-V in C-PCM": -68.4}, "energy_without_thermal_terms_by_ωB97M-V_kJ_per_mol": -64.0}, "starts_in_the_search": 11080, "series": ["MCl₂(H₂O)–NHM(OH)₂(H₂O), in which what changes is the element M", "AlCl₂(H₂O)–NHAl(OH)₂(H₂O) with each etchant"], "structures_ang": {"the separate cluster": ["O -1.028 2.633 0.180", "Al -0.189 1.245 -0.426", "O 0.377 1.184 -2.060", "O 1.226 1.068 0.761", "N -1.105 -0.417 -0.158", "Al -0.098 -1.999 0.186", "O 1.211 -1.407 1.197", "Cl -1.338 -3.459 1.192", "Cl 0.607 -2.786 -1.702", "H -1.687 3.067 -0.378", "H 0.851 1.942 -2.426", "H -1.715 -0.580 -0.970", "H 1.270 1.646 1.541", "H -1.755 -0.280 0.627", "H 1.995 -1.943 1.383", "H 1.378 0.087 1.054"], "the reactants' complex": ["O 1.388 -1.260 0.216", "Al 0.163 0.234 0.358", "O -1.312 -1.007 0.559", "O 0.337 0.179 2.276", "N 0.023 0.368 -1.617", "Al -0.936 -0.875 -2.660", "O -2.452 -1.022 -1.778", "Cl -1.210 -0.207 -4.694", "Cl 0.214 -2.728 -2.623", "F 3.593 -0.182 0.673", "O 1.696 1.411 0.358", "O -3.223 1.440 -0.818", "O 2.760 -0.136 3.162", "O -1.038 1.709 0.539", "H 2.365 -0.999 0.339", "H -1.909 -1.120 -0.243", "H -0.300 -0.345 2.786", "H 1.258 0.027 2.681", "H -0.344 1.303 -1.831", "H 1.318 -1.851 -0.556", "H -3.138 -1.646 -2.058", "H -1.096 -1.898 0.882", "H 3.214 -0.210 2.281", "H 1.692 2.164 0.970", "H 2.577 0.914 0.482", "H -1.243 1.999 1.442", "H -3.062 0.568 -1.254", "H -3.321 2.079 -1.541", "H 2.913 -0.984 3.607", "H -1.917 1.671 0.023", "H 0.989 0.405 -1.962"], "saddle 1": ["O -2.212 -0.141 1.041", "Al -0.591 -0.245 -0.108", "O -1.618 0.106 -1.620", "O -0.390 1.626 0.320", "N 1.012 -0.385 -1.264", "Al 1.808 1.182 -1.968", "O 0.846 2.646 -1.742", "Cl 2.877 0.921 -3.838", "Cl 3.439 1.539 -0.478", "F -0.325 0.886 -3.415", "O 0.444 -0.699 1.447", "O 1.567 1.586 2.212", "O -0.647 -3.025 2.291", "O -0.963 -2.152 -0.225", "H -2.616 0.735 1.155", "H -1.046 0.504 -2.529", "H -0.006 2.166 -0.444", "H 0.184 1.829 1.097", "H 1.717 -0.914 -0.744", "H -2.938 -0.767 0.883", "H 0.164 2.708 -2.430", "H -2.453 0.586 -1.519", "H -0.102 -3.802 2.495", "H 0.159 -1.441 2.029", "H 0.905 0.009 1.961", "H -1.726 -2.434 -0.754", "H 2.336 1.704 1.620", "H 1.794 2.010 3.054", "H -1.407 -3.074 2.894", "H -0.968 -2.668 0.624", "H 0.757 -0.998 -2.046"], "intermediate 1": ["O -2.190 -1.993 0.273", "Al -1.299 -0.229 0.425", "O -1.912 0.276 -1.205", "O -0.713 1.562 0.911", "N 0.397 -0.828 -0.341", "Al 1.595 0.285 -1.433", "O 0.110 0.650 -2.672", "Cl 2.249 -1.487 -2.815", "Cl 3.413 -0.012 0.065", "F 1.213 1.864 -0.662", "O -0.717 -0.862 2.181", "O 1.693 -0.019 2.765", "O -3.018 0.301 1.301", "O 2.750 1.401 -2.635", "H -2.454 -2.267 -0.622", "H -0.790 0.545 -2.168", "H 0.068 1.827 0.336", "H -0.444 1.710 1.832", "H 0.974 -1.277 0.373", "H -1.792 -2.768 0.702", "H 0.076 0.056 -3.439", "H -2.668 0.875 -1.248", "H -3.036 1.052 1.917", "H -1.304 -0.720 2.941", "H 0.210 -0.573 2.462", "H 3.087 2.231 -2.257", "H 2.185 -0.562 3.401", "H 2.253 -0.002 1.956", "H -3.587 -0.389 1.681", "H 3.501 0.961 -3.068", "H 0.148 -1.606 -0.960"], "saddle 2": ["O -1.399 1.760 0.689", "Al -0.254 1.048 -0.708", "O 1.670 -1.894 -2.286", "O -1.153 -0.652 -0.590", "N 1.142 0.586 0.388", "Al 1.257 -2.322 1.774", "O -0.455 -1.962 1.539", "Cl 2.233 -1.042 3.221", "Cl 1.324 -4.359 2.579", "F 2.156 -2.422 0.320", "O -1.552 0.213 2.769", "O -1.749 1.612 -1.917", "O 0.569 0.460 -2.359", "O 0.387 2.884 -1.131", "H -1.464 1.204 1.537", "H 1.822 -2.118 -1.342", "H -2.111 -0.722 -0.722", "H -0.903 -1.200 0.224", "H 1.228 0.919 1.344", "H 0.990 -0.462 -2.352", "H -1.066 -2.695 1.711", "H 1.082 -2.588 -2.623", "H 1.216 1.066 -2.754", "H -1.114 -0.602 2.415", "H -0.991 0.509 3.502", "H -0.219 3.585 -1.424", "H -2.638 1.695 -1.532", "H -1.848 1.146 -2.763", "H -1.248 2.679 0.961", "H 1.013 3.280 -0.503", "H 2.076 0.394 0.034"], "the products' complex": ["O 0.392 -0.677 1.132", "Al -0.704 -0.902 -0.462", "O -2.198 -0.792 0.540", "O -1.478 0.489 2.708", "N -1.658 -1.271 -2.191", "Al 2.876 1.886 -0.260", "O 2.722 0.176 0.115", "Cl 4.843 2.413 -0.967", "Cl 2.328 3.118 1.445", "F 1.722 2.181 -1.491", "O -0.624 0.979 -0.877", "O -1.013 2.655 1.124", "O 0.991 -1.070 -1.428", "O -0.592 -2.874 -0.211", "H 1.291 -0.285 0.980", "H -1.213 2.022 1.853", "H -0.049 -0.209 1.881", "H -1.848 0.213 3.559", "H -1.040 -1.579 -2.949", "H 0.243 -3.249 0.116", "H 3.481 -0.309 0.470", "H -1.958 -0.020 1.987", "H -2.143 -0.439 -2.539", "H -0.837 1.614 -0.122", "H 0.197 1.340 -1.275", "H 1.793 -0.683 -0.966", "H -0.099 2.945 1.294", "H -3.010 -0.505 0.104", "H 1.252 -1.917 -1.822", "H -1.297 -3.253 0.342", "H -2.371 -2.000 -2.091"]}, "run_times": ["search by a learned potential (OrbMol-v2) plus a model of solvation (31 atoms): 814 s on 32 vCPUs (AMD EPYC).", "convergence of saddles, with the descents to their ends, by B3LYP-D4 in C-PCM water, in PySCF, 3 runs (31 atoms): 750 to 945 s each on 16 vCPUs (AMD EPYC).", "relaxation of the lowest candidates by B3LYP-D4 in C-PCM water, in PySCF, 5 runs (31 atoms): 261 to 889 s each on 16 vCPUs (AMD EPYC, Intel Xeon).", "search by a learned potential (OrbMol-v2) plus a model of solvation, 10 runs (11 to 31 atoms): 48 to 1,164 s each on 16 vCPUs (AMD EPYC, Intel Xeon).", "vibrations by B3LYP-D4 in C-PCM water, in PySCF, 7 runs (31 atoms): 839 to 2,292 s each on 32 vCPUs (AMD EPYC, Intel Xeon).", "def2-TZVPD single points in PySCF, in four functionals in SMD water, and in ωB97M-V also in C-PCM and a vacuum, 8 runs (31 atoms): 807 to 1,307 s each on 8 vCPUs (AMD EPYC).", "relaxation of the lowest candidates by B3LYP-D4 in C-PCM water, in PySCF (16 atoms): 231 s on 8 vCPUs (AMD EPYC).", "vibrations by B3LYP-D4 in C-PCM water, in PySCF (16 atoms): 343 s on 16 vCPUs (AMD EPYC).", "relaxation of the lowest candidates by B3LYP-D4 in C-PCM water, in PySCF, 8 runs (2 to 15 atoms): 12 to 165 s each on 4 vCPUs (AMD EPYC, Intel Xeon).", "vibrations by B3LYP-D4 in C-PCM water, in PySCF, 4 runs (2 to 15 atoms): 7 to 311 s each on 4 vCPUs (AMD EPYC, Intel Xeon).", "search by a learned potential (OrbMol-v2) plus a model of solvation, 2 runs (2 to 7 atoms): 11 to 130 s each on 4 vCPUs (AMD EPYC).", "def2-TZVPD single points in PySCF, in four functionals in SMD water, and in ωB97M-V also in C-PCM and a vacuum, 5 runs (2 to 16 atoms): 11 to 357 s each on 4 vCPUs (AMD EPYC)."]}